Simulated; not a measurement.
{"material": "amorphous SiO₂/largely crystalline HfO₂ with an oxide layer of 75% Be and 25% In", "family": "dipole layers between amorphous silica and largely crystalline hafnia", "design": {"dopant": "In", "codopant": "Be", "share": 75}, "added_cations_1e14_per_cm2": {"Be": 5.44, "In": 1.81}, "method": "Learned potentials made this structure. NEP89 quenched the two films, and PET-MAD relaxed them, and then, with every mass set to 25 u, melted the middle of the stack at 5000 K, held it at 3200 K for 4.5 ps, cooled it to 1400 K in 9 ps and then to 100 K, and relaxed it. r²SCAN at 500 eV (PAW, Γ point, dipole correction) then relaxed it for up to 12 steps, towards 0.12 eV/Å. Atoms tagged 0 stayed where the potentials put them, and those tagged 2 moved as one body. The undoped stacks' and crystalline oxides' values were calculated beforehand in the DFT code, with the same PAW files. A threshold shift is the vacuum step of a blank, which is the same stack with a layer of HfO₂, less this stack's.", "check_against_measurements": "This method missed its check: for six elements, differences between mean shifts were 0.32 V off, where 0.25 was allowed and predicting no change gives 0.44. That supports a large change's direction, and not its size. The other quantities are unchecked. No measured shift was compared for Be. No measured shift was compared for In.", "limits": "There is no silicon channel, gate metal or fixed charge, and the layer was put at the interface by hand. The potentials have no explicit long-range electrostatics. PET-MAD's energies favour large dipoles more than r²SCAN's do, so it probably exaggerates differences between layers. The slab's free faces can set its gap. The melt's height is fixed by an assumed volume for each oxide, which the added thickness mostly repeats.", "note": "This is one small glass. Its step scatters from glass to glass by 0.6 to 1.2 V, depending on the layer, so only the mean of many is a prediction. A state's shares are as the DFT code divides it among the atoms, and another division would give other shares.", "zero_of_the_shifts": "The blank only adds HfO₂ to HfO₂, which should shift nothing, yet its vacuum step lies 0.26 ± 0.05 V from that of the stack with no layer, for an unknown cause. So the zero of these shifts is unsure by about that much, and those from the blank were mostly more negative than the measured ones.", "threshold_shift_of_all_cells_V": {"mean": 0.143, "standard_error": 0.076, "cells": 128, "mean_from_the_stack_with_no_layer": 0.407}, "r2SCAN": {"vacuum_step_hafnia_less_silica_eV": -1.175, "slab_gap_eV": 4.105, "highest_filled_state_shares": {"O": 0.93, "Si": 0.0, "Hf": 0.05, "In": 0.01, "Be": 0.01}, "lowest_empty_state_shares": {"O": 0.5, "Si": 0.03, "Hf": 0.37, "In": 0.08, "Be": 0.02}, "threshold_shift_V": 0.168, "largest_force_left_eV_per_angstrom": 0.053, "dopants": {"Be": {"effective_coordination_number": 3.15, "oxygen_bond_angstrom": 1.596, "share_of_its_oxygens_on_Si": 0.28, "share_of_its_oxygens_on_Hf": 0.78}, "In": {"effective_coordination_number": 4.71, "oxygen_bond_angstrom": 2.096, "share_of_its_oxygens_on_Si": 0.3, "share_of_its_oxygens_on_Hf": 0.8}}, "Si_O_Si_bridges": 41, "oxygens_on_one_Si": 14, "O_O_bonds": 0}, "structure_from_the_learned_potentials": {"cell_angstrom": [10.5, 10.5, 28.0], "elements": "O Si O Si O O O O O O Si O Si O O O O Si O Si O O O Si O O Si O O O O Si Si Si O O Si O Si O O O O O O O Si Si Si O Si O Si Si O Si O O O O Si O Si Si O O O O O O Si O O Hf O O Hf Hf Hf Hf O Hf O O Hf O Hf Hf Hf Hf O Hf O O O Hf O O Hf Hf O O O O O O O O O O O Hf Hf O O O O O Hf O Hf Hf O Hf Hf O O O Hf O O O O O O O Hf O O O O O O O O O In Be Be O In O Be O O Be O Be O Be O", "tags": "01110011101001001010010001100110000011100011000111010000011110111111101121121222211212222111122112211222212212121121222121121112222112111112121111111111111111111", "positions_angstrom": [[3.092, 1.121, 7.66], [1.684, 8.902, 10.673], [5.198, 5.569, 10.091], [6.441, 9.656, 11.182], [2.183, 6.984, 5.868], [3.866, 6.94, 7.909], [1.408, 2.224, 9.599], [0.332, 7.937, 10.294], [3.79, 2.13, 10.079], [9.058, 6.115, 8.578], [7.071, 6.49, 15.271], [5.565, 9.463, 7.501], [1.804, 0.98, 8.625], [0.178, 5.328, 10.292], [3.583, 2.873, 5.846], [0.832, 9.074, 6.507], [8.812, 1.485, 10.465], [8.568, 6.41, 7.067], [1.809, 10.127, 9.586], [7.041, 9.083, 8.063], [3.903, 4.361, 8.143], [3.116, 8.208, 10.866], [1.005, 6.893, 8.18], [4.42, 4.039, 6.628], [9.868, 6.897, 6.178], [4.231, 5.515, 12.579], [5.274, 2.027, 10.664], [9.535, 0.22, 5.499], [8.294, 2.97, 8.128], [8.429, 6.834, 14.506], [7.479, 6.627, 16.959], [8.001, 0.454, 6.032], [0.483, 0.132, 6.234], [3.167, 1.306, 6.054], [6.786, 10.088, 5.294], [8.024, 4.979, 6.445], [1.589, 5.229, 11.04], [6.841, 5.176, 12.28], [8.022, 4.065, 12.197], [7.524, 7.674, 7.309], [7.779, 2.079, 5.853], [0.487, 0.898, 7.68], [6.969, 9.132, 9.692], [0.717, 7.876, 14.275], [7.997, 10.326, 7.561], [5.934, 3.531, 6.835], [3.774, 6.914, 6.265], [8.018, 2.677, 9.67], [2.394, 2.318, 10.878], [5.776, 7.537, 15.302], [7.532, 3.424, 6.777], [5.262, 3.29, 11.696], [3.947, 5.738, 9.016], [5.308, 9.598, 5.904], [4.627, 8.132, 5.553], [0.841, 7.464, 6.656], [4.285, 0.281, 5.487], [7.761, 10.207, 12.038], [5.604, 8.529, 11.925], [1.337, 9.295, 12.245], [8.559, 1.115, 12.044], [4.343, 5.45, 5.8], [10.433, 6.634, 9.349], [5.361, 4.926, 11.606], [8.33, 3.97, 10.612], [1.337, 5.895, 12.528], [2.102, 3.781, 11.581], [2.662, 5.754, 9.994], [9.766, 1.198, 13.116], [1.712, 0.873, 5.422], [1.942, 8.737, 13.655], [6.434, 2.351, 9.603], [3.704, 3.128, 20.7], [6.052, 8.222, 17.399], [9.199, 4.4, 13.285], [8.905, 8.375, 22.654], [3.545, 10.265, 18.603], [10.201, 3.124, 22.282], [2.29, 8.376, 21.181], [4.953, 3.124, 22.284], [6.425, 10.124, 20.892], [10.26, 6.178, 13.975], [2.758, 2.992, 14.274], [8.954, 6.623, 20.696], [8.633, 10.107, 18.57], [8.904, 1.377, 22.654], [10.201, 6.623, 22.282], [10.203, 10.123, 22.283], [7.538, 1.374, 21.178], [1.877, 5.573, 17.004], [4.151, 1.208, 15.522], [4.048, 3.156, 18.55], [2.773, 5.049, 18.847], [8.953, 10.123, 20.697], [3.656, 8.377, 22.658], [2.757, 4.876, 13.796], [3.583, 5.793, 15.308], [3.655, 4.881, 22.658], [2.289, 4.877, 21.182], [6.816, 4.446, 17.252], [5.497, 2.999, 16.937], [0.846, 4.874, 22.704], [3.655, 1.377, 22.657], [8.905, 4.876, 22.655], [1.176, 6.626, 20.893], [4.626, 9.665, 16.84], [8.955, 3.124, 20.696], [6.098, 8.373, 22.702], [10.258, 0.173, 17.573], [6.427, 3.124, 20.893], [0.214, 2.023, 15.446], [4.953, 10.123, 22.283], [0.968, 1.805, 17.392], [2.125, 7.421, 16.648], [6.097, 1.374, 22.705], [2.704, 3.142, 16.911], [1.176, 3.124, 20.895], [1.176, 10.126, 20.894], [7.54, 4.874, 21.179], [7.36, 1.376, 15.283], [2.288, 1.376, 21.183], [8.977, 6.562, 18.581], [6.481, 5.02, 15.296], [7.538, 8.375, 21.179], [5.876, 1.015, 16.581], [9.842, 8.368, 18.488], [4.981, 1.236, 18.541], [3.704, 10.126, 20.699], [4.952, 6.624, 22.282], [6.425, 6.624, 20.892], [3.705, 6.627, 20.698], [7.948, 4.802, 18.985], [7.453, 8.275, 19.045], [0.847, 8.375, 22.706], [2.268, 1.258, 12.027], [2.42, 1.481, 19.055], [8.807, 2.555, 14.829], [0.975, 5.124, 15.08], [10.326, 2.88, 18.403], [0.847, 1.374, 22.706], [5.238, 4.771, 18.724], [6.097, 4.873, 22.704], [8.037, 1.507, 19.063], [2.381, 8.697, 19.117], [2.271, 10.067, 14.551], [4.738, 7.302, 18.362], [1.033, 8.858, 17.507], [3.399, 2.55, 15.596], [4.128, 8.167, 12.016], [3.423, 7.954, 13.593], [1.314, 1.326, 13.77], [2.275, 0.049, 16.993], [9.026, 2.773, 19.156], [7.718, 2.479, 12.675], [0.054, 5.827, 17.72], [4.216, 6.046, 19.132], [7.158, 10.005, 17.214], [4.25, 7.12, 14.781], [8.432, 3.622, 16.41], [3.3, 10.402, 15.79], [5.521, 0.519, 11.151]]}, "structure_after_r2SCAN": {"cell_angstrom": [10.5, 10.5, 28.0], "elements": "O Si O Si O O O O O O Si O Si O O O O Si O Si O O O Si O O Si O O O O Si Si Si O O Si O Si O O O O O O O Si Si Si O Si O Si Si O Si O O O O Si O Si Si O O O O O O Si O O Hf O O Hf Hf Hf Hf O Hf O O Hf O Hf Hf Hf Hf O Hf O O O Hf O O Hf Hf O O O O O O O O O O O Hf Hf O O O O O Hf O Hf Hf O Hf Hf O O O Hf O O O O O O O Hf O O O O O O O O O In Be Be O In O Be O O Be O Be O Be O", "tags": "01110011101001001010010001100110000011100011000111010000011110111111101121121222211212222111122112211222212212121121222121121112222112111112121111111111111111111", "positions_angstrom": [[3.092, 1.121, 7.66], [1.669, 8.903, 10.633], [5.213, 5.583, 10.062], [6.416, 9.686, 11.169], [2.183, 6.984, 5.868], [3.866, 6.94, 7.909], [1.405, 2.224, 9.591], [0.297, 7.956, 10.272], [3.797, 2.214, 10.047], [9.058, 6.115, 8.578], [7.038, 6.634, 15.113], [5.565, 9.463, 7.501], [1.804, 0.98, 8.625], [0.163, 5.336, 10.264], [3.583, 2.873, 5.846], [0.832, 9.074, 6.507], [8.804, 1.483, 10.439], [8.568, 6.41, 7.067], [1.81, 10.12, 9.552], [7.041, 9.083, 8.063], [3.903, 4.361, 8.143], [3.088, 8.187, 10.822], [1.005, 6.893, 8.18], [4.42, 4.039, 6.628], [9.868, 6.897, 6.178], [4.226, 5.585, 12.522], [5.264, 2.064, 10.664], [9.535, 0.22, 5.499], [8.294, 2.97, 8.128], [8.392, 6.96, 14.333], [7.47, 6.793, 16.789], [8.001, 0.454, 6.032], [0.483, 0.132, 6.234], [3.167, 1.306, 6.054], [6.786, 10.088, 5.294], [8.024, 4.979, 6.445], [1.568, 5.247, 11.009], [6.85, 5.213, 12.219], [8.031, 4.107, 12.137], [7.524, 7.674, 7.309], [7.779, 2.079, 5.853], [0.487, 0.898, 7.68], [6.966, 9.15, 9.69], [0.672, 7.984, 14.222], [7.997, 10.326, 7.561], [5.934, 3.531, 6.835], [3.774, 6.914, 6.265], [8.015, 2.681, 9.661], [2.403, 2.355, 10.853], [5.731, 7.662, 15.168], [7.532, 3.424, 6.777], [5.256, 3.325, 11.704], [3.947, 5.738, 9.016], [5.308, 9.598, 5.904], [4.627, 8.132, 5.553], [0.841, 7.464, 6.656], [4.285, 0.281, 5.487], [7.723, 10.245, 12.039], [5.573, 8.549, 11.896], [1.323, 9.342, 12.183], [8.55, 1.136, 12.019], [4.343, 5.45, 5.8], [10.421, 6.646, 9.336], [5.362, 4.957, 11.581], [8.352, 3.991, 10.565], [1.314, 5.975, 12.462], [2.05, 3.801, 11.566], [2.66, 5.739, 9.978], [9.776, 1.233, 13.061], [1.712, 0.873, 5.422], [1.925, 8.807, 13.598], [6.43, 2.38, 9.61], [3.695, 3.305, 20.542], [6.056, 8.379, 17.245], [9.209, 4.464, 13.216], [8.895, 8.551, 22.497], [3.539, 10.404, 18.45], [10.192, 3.3, 22.125], [2.281, 8.552, 21.024], [4.944, 3.3, 22.127], [6.416, 10.3, 20.735], [10.241, 6.283, 13.885], [2.732, 3.104, 14.173], [8.944, 6.8, 20.539], [8.629, 10.281, 18.413], [8.895, 1.553, 22.497], [10.192, 6.8, 22.125], [10.193, 10.299, 22.126], [7.529, 1.55, 21.021], [1.858, 5.72, 16.902], [4.157, 1.362, 15.385], [4.067, 3.328, 18.413], [2.757, 5.216, 18.727], [8.944, 10.299, 20.54], [3.646, 8.553, 22.5], [2.736, 4.983, 13.739], [3.581, 5.865, 15.255], [3.646, 5.057, 22.501], [2.28, 5.054, 21.025], [6.827, 4.604, 17.091], [5.526, 3.146, 16.824], [0.836, 5.051, 22.547], [3.646, 1.554, 22.5], [8.896, 5.052, 22.498], [1.167, 6.802, 20.736], [4.619, 9.816, 16.674], [8.946, 3.301, 20.539], [6.089, 8.55, 22.545], [10.264, 0.359, 17.454], [6.417, 3.3, 20.736], [0.248, 2.169, 15.34], [4.943, 10.3, 22.126], [0.989, 1.977, 17.293], [2.144, 7.557, 16.498], [6.088, 1.55, 22.548], [2.725, 3.31, 16.785], [1.166, 3.301, 20.738], [1.167, 10.302, 20.737], [7.53, 5.05, 21.022], [7.392, 1.53, 15.203], [2.279, 1.552, 21.026], [8.952, 6.745, 18.431], [6.451, 5.164, 15.148], [7.529, 8.551, 21.022], [5.874, 1.168, 16.448], [9.818, 8.539, 18.248], [4.968, 1.387, 18.402], [3.695, 10.302, 20.542], [4.943, 6.8, 22.125], [6.416, 6.8, 20.735], [3.695, 6.803, 20.541], [7.933, 4.979, 18.83], [7.458, 8.441, 18.895], [0.838, 8.551, 22.549], [2.337, 1.278, 11.989], [2.414, 1.641, 18.911], [8.848, 2.686, 14.734], [0.949, 5.246, 15.0], [10.325, 3.071, 18.256], [0.838, 1.55, 22.549], [5.217, 4.982, 18.547], [6.088, 5.049, 22.547], [8.034, 1.689, 18.892], [2.339, 8.872, 18.962], [2.296, 10.142, 14.458], [4.73, 7.543, 18.263], [1.036, 9.019, 17.313], [3.406, 2.692, 15.48], [4.102, 8.16, 11.968], [3.377, 7.984, 13.526], [1.325, 1.402, 13.694], [2.282, 0.222, 16.846], [9.025, 2.948, 19.004], [7.73, 2.528, 12.627], [0.038, 6.013, 17.591], [4.213, 6.252, 18.99], [7.142, 10.152, 17.076], [4.212, 7.209, 14.725], [8.463, 3.825, 16.253], [3.337, 10.538, 15.67], [5.488, 0.546, 11.131]]}, "run_times": ["melt and quench of 2 cells with the learned potential PET-MAD, 64 runs (161 atoms): 4,097 to 6,039 s each on 4 vCPUs (AMD EPYC).", "r²SCAN relaxation, 128 runs (161 atoms): 120 to 942 s each on 16 vCPUs (AMD EPYC, Intel Xeon).", "HSE06 single point, 4 runs (161 atoms): 430 to 622 s each on 16 vCPUs (AMD EPYC)."]}